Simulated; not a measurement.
{"formula": "InSnF5", "space_group": "Immm", "property": "band gap", "method": {"name": "HSE06, without phonons or spin–orbit coupling, but for the values that name the coupling", "program": "dft", "known_error": "In our tests on 31 oxides and halides of Zn, Cd, Ga, In, Ge, Sn or Sb, HSE06's gap was nearly always narrower than the measured one, by 0.55 eV on average."}, "notes": ["HSE06's band edges were sought on its k-mesh, at points where the ground state's bands lie at or near their edges, and where its own levels pointed to a narrower gap. So a place that symmetry doesn't fix is usually taken from those bands, and is only rough.", "The change that spin–orbit coupling makes to the gap is from HSE06 made self-consistent with it.", "Coordinates of k are in the reciprocal axes of the conventional cell."], "values": {"band_gap_eV": 3.64, "gap_type": "indirect", "valence_top_at": "zone-boundary point k = (0.5, 0.5, 0)", "conduction_bottom_at": "zone-boundary point k = (0, 0.5, 0.5)", "least_direct_gap_eV": 4.86, "least_direct_gap_at": "near k = (0.02, 0.61, 0.29)", "band_gap_with_spin_orbit_eV": 3.62, "least_direct_gap_with_spin_orbit_eV": 4.84}, "structure": {"cell": {"a": 4.169, "b": 6.954, "c": 8.656}, "sites": [["In", "2a", 0, 0, 0], ["Sn", "2c", 0.5, 0.5, 0], ["F", "2b", 0, 0.5, 0.5], ["F", "4g", 0, 0.3009, 0], ["F", "4i", 0, 0, 0.2371]], "relaxed_in": "r²SCAN", "starting_structure": "a calculated one from the Alexandria database"}, "ground_state": {"method": "r²SCAN", "program": "dft", "energy_above_hull_meV_per_atom": 81, "band_gap_eV": 2.81, "band_gap_with_spin_orbit_eV": 2.78, "magnetic_order": "none"}, "run_times": {"this_property": ["HSE06 single point with band energies, 2 runs (7 atoms): 7 s (32 k-points, bands at 1 k-point) and 14 s (108 k-points, bands at 5 k-points) on 16 vCPUs (AMD EPYC).", "HSE06+SOC single point with band energies (7 atoms, 32 k-points, bands at 1 k-point): 41 s on 16 vCPUs (AMD EPYC).", "Together these used 17 vCPU-minutes."]}}